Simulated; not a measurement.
{"formula": "NiI2", "space_group": "R-3m", "property": "relaxed structure and ground state", "method": {"name": "vdW-DF-cx", "program": "VASP 6.6.1", "in_general": "The crystal is relaxed with density functional theory in VASP, a plane-wave PAW code, using vdW-DF-cx, a nonlocal van der Waals functional, with spin. DFT starts from a learned potential's guess (PET-MAD or PET-OMat) where that lies near the starting structure, and from the starting structure too where the guess goes far. A few collinear magnetic orders are tried wherever a moment survives, and the relaxation keeps the starting symmetry unless such an order lowers it. All this is at 0 K, for perfectly ordered crystals, without zero-point energy, spin–orbit coupling or a Hubbard U. VASP gives the energies, forces and stresses, and our own optimiser moves the atoms and the cell, with the stress corrected for the finite cutoff.", "caveats": ["Spin–orbit coupling, which is left out, may narrow or close this gap. In our tests on 207 iodides, pooled over methods from PBE and r²SCAN to hybrids and G₀W₀, it took 0.2 eV off the gap in the median, and up to 0.5.", "This functional's exchange is a GGA's, which makes a magnetic insulator's gap far too narrow, or closes it. In our test rev-vdW-DF2 gave NiCl₂ 1.0 eV, where HSE06 gave 4.2."]}, "notes": ["This functional's exchange is a GGA's, which makes a magnetic insulator's gap far too narrow, or closes it. In our test rev-vdW-DF2 gave NiCl₂ 1.0 eV, where HSE06 gave 4.2."], "values": {"volume_Å3_per_atom": 27.31, "density_g_per_cm3": 6.33, "formation_energy_eV_per_atom": -0.111, "band_gap_eV": 0.14, "least_direct_gap_eV": 0.47, "magnetic_order": "antiferromagnetic", "net_spin_moment_μB_per_formula_unit": 0.0, "largest_atomic_spin_moment_μB": 1.17}, "structure": {"cell": {"a": 3.891, "c": 18.748}, "sites": [["Ni", "3a", 0, 0, 0], ["I", "6c", 0, 0, 0.2536]], "relaxed_in": "vdW-DF-cx", "starting_structure": "a calculated one from the Materials Project", "before_relaxation": {"space_group": "R-3m", "cell": {"a": 3.955, "c": 21.024}, "sites": [["Ni", "3a", 0, 0, 0], ["I", "6c", 0, 0, 0.2605]]}}, "notes_on_the_results": {"notes": ["Relaxed NiI₂: space group R-3m, 3 atoms in the primitive cell, 27.31 Å³ per atom, 6.33 g/cm³", "Neighbours: Ni has 6 I at 2.70 Å [NiI₆ octahedron]. I has 3 Ni at 2.70 Å. The shortest Ni–Ni distance is 3.89 Å.", "The strongest bonds, judged by their lengths, form layers, and the shortest contact between those is I–I at 3.96 Å.", "Formation energy: −0.111 eV per atom, from ferromagnetic fcc Ni (space group Fm-3m) and solid I₂ (space group Cmce).", "Magnetism: antiferromagnetic, with no net moment. Spins are parallel out to 3.89 Å, and opposed in all of the Ni–Ni pairs at 6.64 Å and in none at 6.74 Å. The spins form alternating (001) layers, 6.2 Å apart. The moments within atomic spheres, whose radii are about 0.4 of each atom's shortest bond and so grow with it, are Ni ±1.17, I ±0.21 μB.", "This is the lowest state found from 13 collinear starts. On one structure close to the final one, rougher runs with fewer k-points give the states these energies in meV per Ni, by the share of Ni–Ni pairs that are opposed: this order (none at 3.89 Å and all at 6.64 Å), −52; 2/3 at 3.89 Å and 1/3 at 6.64 Å, −17.2; parallel, 0; 2/3 at 3.89 Å and 2/3 at 6.64 Å, +21. With each relaxed and with the full k-points, this state lies 42 meV per Ni below parallel spins.", "Band gap (vdW-DF-cx): 0.14 eV, indirect. The least direct gap is 0.47 eV. That is in the zone of the magnetic cell, which is twice as large as the crystal's primitive cell and folds its bands. Spin–orbit coupling, which is left out, may narrow or close this gap. In our tests on 207 iodides, pooled over methods from PBE and r²SCAN to hybrids and G₀W₀, it took 0.2 eV off the gap in the median, and up to 0.5."]}, "run_times": {"this_calculation": ["VASP, vdW-DF-cx single point, 17 runs (light settings): from 19 s (3 atoms, 200 k-points) to 73 s (6 atoms, 100 k-points, spin-polarised) on 16 vCPUs, summing to 12 min.", "The learned potential PET-OMat, finite-difference Hessian to precondition DFT's relaxation, 9 runs: from 6 s (6 atoms) to 13 s (3 atoms) on 4 vCPUs (AMD EPYC), summing to 87 s.", "VASP, vdW-DF-cx relaxation, 10 runs: from 76 s (3 atoms, 256 k-points, 4 steps) to 20 min (3 atoms, 1,372 k-points, spin-polarised, 3 steps) on 16 vCPUs, summing to 72 min.", "VASP, vdW-DF-cx single point with band energies (6 atoms, 128 k-points, bands at 136 k-points, spin-polarised): 2.5 min on 16 vCPUs (AMD EPYC).", "Together these used 23 vCPU-hours."]}}